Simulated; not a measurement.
{"formula": "Na5TlSn3", "space_group": "P2_1/c", "property": "effective masses", "method": {"name": "r²SCAN without spin–orbit coupling or phonons, as the bare bands' conductivity masses, averaged over each edge's carriers at 300 K", "program": "The DFT code and BoltzTraP2 26.3.1", "known_error": "In our tests against HSE06 with spin–orbit coupling, r²SCAN's mean masses were 8% off for the electrons of 12 semiconductors and 13% off for the holes of nine, which were mostly too light."}, "notes": ["A carrier's mass is the harmonic mean over directions.", "The distance to the next band is the least at one k-point, among the states within 0.1 eV of the edge.", "Coordinates of k are in the reciprocal axes of the conventional cell."], "caution": "The crystal's structure or ground state is in some doubt; see the notes after the results.", "values": {"electron_mass_mₑ": 0.37, "electron_masses_by_direction_mₑ": {"at 23° from the normal to the bc plane": 0.21, "along b": 0.51, "at 4° from [10−1]": 0.71}, "electron_density_of_states_mass_mₑ": 0.47, "effective_density_of_conduction_states_at_300_K_per_cm3": 8.1e+18, "conduction_bottom_at": "Γ", "distance_to_the_next_conduction_band_eV": 0.08, "hole_mass_mₑ": 0.62, "hole_masses_by_direction_mₑ": {"along b": 0.44, "at 5° from c": 0.49, "at 5° from the normal to the bc plane": 1.9}, "hole_density_of_states_mass_mₑ": 1.2, "effective_density_of_valence_states_at_300_K_per_cm3": 3.1e+19, "valence_top_at": "near k = (0.16, 0, −0.54)", "distance_to_the_next_valence_band_eV": 0.0}, "structure": {"cell": {"a": 7.251, "b": 13.686, "c": 11.357, "beta": 105.07}, "sites": [["Na", "4e", 0.0428, 0.088, 0.3451], ["Na", "4e", 0.0685, 0.1919, 0.0302], ["Na", "4e", 0.3386, 0.5544, 0.6595], ["Na", "4e", 0.38, 0.6096, 0.0259], ["Na", "4e", 0.4369, 0.6852, 0.3723], ["Tl", "4e", 0.223, 0.024, 0.8868], ["Sn", "4e", 0.0572, 0.6685, 0.7836], ["Sn", "4e", 0.2683, 0.0884, 0.6315], ["Sn", "4e", 0.3402, 0.2338, 0.825]], "relaxed_in": "r²SCAN", "starting_structure": "a calculated one from the Materials Project"}, "ground_state": {"method": "r²SCAN", "program": "dft", "energy_above_hull_meV_per_atom": 0, "magnetic_order": "none"}, "notes_on_the_results": {"notes": ["The remaining notes are on the crystal's structure and ground state.", "The ground state's band edges weren't searched for again with spin–orbit coupling, so its gap with that may be too wide.", "In r²SCAN, a gap as narrow as this crystal's is often half the real one, or less."]}, "run_times": {"this_property": ["r²SCAN single point with band energies, 7 runs (36 atoms, 24 k-points): from 16 s (bands at 1 k-point) to 3.0 min (bands at 258 k-points) on 16 vCPUs (AMD EPYC), summing to 13 min.", "BoltzTraP2, band interpolation and Boltzmann transport (36 atoms, 8 bands, 688 irreducible k-points): 14 s on 4 vCPUs (AMD EPYC).", "Together these used 3.6 vCPU-hours."]}}